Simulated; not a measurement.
{"formula": "MgTeO3", "space_group": "Pnma", "property": "Seebeck coefficient against doping and temperature", "of": {"carriers": "electrons"}, "method": {"name": "Boltzmann equation at a constant relaxation time, on HSE06's bands with spin–orbit coupling, as our own script fitted them to its levels and r²SCAN's", "program": "The DFT code and BoltzTraP2 26.3.1", "known_error": "In our only tests with gaps over 1 eV in r²SCAN, on three oxides and TiCoSb, whose gaps reach 2.2 eV, it fell short of all 14 measured coefficients, typically by a third."}, "notes": ["BoltzTraP2 interpolated the bands from 246 k-points that symmetry leaves distinct, and misses further points near the edges by about 1 meV.", "Each mass is that of one parabolic band with as many electrons and the same conductivity or Seebeck coefficient.", "The values without an axis are for grains of all orientations side by side.", "While one sign of carrier conducts, the coefficient depends on how the relaxation time changes with energy, and not on its length. The second set of values has scattering in proportion to the density of states, which in doped crystals missed measurements by more, nearly always falling short, and sometimes had the wrong sign.", "Doping only moves the Fermi level in the static crystal's bands, which is crude at 10²¹ per cm³. Phonon drag and polarons are left out, and whether the crystal can be so doped or so heated isn't calculated.", "The remaining notes are on the crystal's structure and ground state.", "The gap in r²SCAN is typically 20 to 30% too narrow, by our tests."], "caution": "Some of these results are doubtful; see the notes after them.", "values": {"net_doping_per_cm3": [1e+18, 1e+19, 1e+20, 1e+21], "seebeck_coefficient_microvolt_per_K": {"300 K": [-662, -464, -270, -96], "600 K": [-738, -540, -342, -149], "900 K": [-775, -576, -378, -182]}, "seebeck_coefficient_with_scattering_by_density_of_states_microvolt_per_K": {"300 K": [-617, -420, -233, -78], "600 K": [-704, -506, -310, -120], "900 K": [-742, -544, -346, -150]}, "seebeck_coefficient_by_axis_microvolt_per_K": {"a": {"300 K": [-661, -463, -269, -96], "600 K": [-741, -543, -345, -155], "900 K": [-782, -584, -386, -191]}, "b": {"300 K": [-668, -471, -277, -95], "600 K": [-736, -538, -340, -142], "900 K": [-766, -567, -368, -168]}, "c": {"300 K": [-651, -453, -259, -96], "600 K": [-738, -540, -343, -156], "900 K": [-784, -586, -388, -196]}}, "conductivity_over_relaxation_time_1e18_per_ohm_m_s": {"300 K": [0.018, 0.17, 1.7, 18], "600 K": [0.017, 0.17, 1.7, 17], "900 K": [0.016, 0.16, 1.6, 16]}, "conductivity_over_relaxation_time_by_axis_1e18_per_ohm_m_s": {"a": {"300 K": [0.012, 0.12, 1.2, 12], "600 K": [0.012, 0.12, 1.2, 12], "900 K": [0.011, 0.11, 1.1, 11]}, "b": {"300 K": [0.025, 0.25, 2.5, 27], "600 K": [0.025, 0.25, 2.5, 25], "900 K": [0.023, 0.23, 2.3, 22]}, "c": {"300 K": [0.016, 0.16, 1.5, 14], "600 K": [0.015, 0.15, 1.5, 14], "900 K": [0.014, 0.14, 1.4, 14]}}, "fermi_level_above_the_conduction_band_bottom_eV": {"300 K": [-0.13, -0.07, -0.01, 0.09], "600 K": [-0.32, -0.2, -0.08, 0.08], "900 K": [-0.53, -0.35, -0.17, 0.04]}, "conductivity_mass_in_electron_masses": {"300 K": [1.6, 1.6, 1.6, 1.6], "600 K": [1.6, 1.6, 1.6, 1.6], "900 K": [1.7, 1.7, 1.7, 1.8]}, "seebeck_mass_in_electron_masses": {"300 K": [3.7, 3.7, 3.7, 3.4], "600 K": [3.3, 3.3, 3.3, 3.0], "900 K": [2.9, 2.9, 2.9, 2.7]}, "highest_power_factor_over_relaxation_time_1e10_W_per_m_K2_s": {"300 K": 18, "600 K": 38, "900 K": 52}, "doping_at_that_power_factor_per_cm3": {"300 K": 5e+20, "600 K": 8e+20, "900 K": 1e+21}, "seebeck_coefficient_at_that_power_factor_microvolt_per_K": {"300 K": -142, "600 K": -164, "900 K": -182}, "gap_of_these_bands_eV": 4.6}, "structure": {"cell": {"a": 5.999, "b": 7.641, "c": 5.292}, "sites": [["Mg", "4a", 0, 0, 0], ["Te", "4c", 0.009, 0.25, 0.4871], ["O", "4c", 0.4477, 0.25, 0.6604], ["O", "8d", 0.1814, 0.5672, 0.6413]], "relaxed_in": "r²SCAN", "starting_structure": "a guess, made by putting other elements into another crystal's structure, and relaxing or resizing it with learned potentials"}, "ground_state": {"method": "r²SCAN", "program": "dft", "energy_above_hull_meV_per_atom": 62, "magnetic_order": "none"}, "notes_on_the_results": {"notes": ["The bands are r²SCAN's, corrected by a fit to HSE06's own levels at 40 k-points. Near the edges the fit misses a point that is left out of it by about 1 meV, on average.", "The bands have a gap of 4.60 eV, against a gap of 3.85 eV in r²SCAN with spin–orbit coupling.", "Within 0.3 eV of their bottom, the conduction bands have minima at a point near k = (0, 0.4, 0.32) (4 valleys) and at the zone-boundary point k = (0, 0.5, 0.5) (one valley, 0.04 eV higher). Here k is in the reciprocal axes of the conventional cell. Valleys with a barrier of under 15 meV between them count as one.", "The highest power factor is sought among the dopings of 10¹⁷ to 10²¹ per cm³ that give the coefficient the carriers' own sign, and leave the Fermi level within 0.5 eV of the gap. At 900 K it is still rising at one of those limits.", "The remaining notes are on the crystal's structure and ground state.", "Only estimates put some other structures of this formula higher, so one may still be lower. They rest partly on a stored DFT result in the DFT code's r²SCAN+rVV10, shifted by a fit to the scale of the DFT code's r²SCAN, and partly on a structure that a learned potential relaxed, and DFT didn't."]}, "run_times": {"this_property": ["r²SCAN+SOC single point with band energies, 7 runs (20 atoms, 36 k-points): from 9 s (bands at 3 k-points) to 66 s (bands at 85 k-points) on 16 vCPUs (Intel Xeon), summing to 4.0 min.", "Gaussian-process model of a hybrid's correction to the bands, 3 runs: 2 s each on 4 vCPUs (AMD EPYC), summing to 6 s.", "HSE06+SOC single point with band energies, 4 runs (20 atoms, 24 k-points, light settings): from 81 s (bands at 9 k-points) to 96 s (bands at 6 k-points) on 32 vCPUs, summing to 6.0 min.", "BoltzTraP2, band interpolation and Boltzmann transport (20 atoms, 10 bands, 246 irreducible k-points): 4 s on 4 vCPUs (AMD EPYC).", "BoltzTraP2, band interpolation and search for valleys (20 atoms, 10 bands, 246 irreducible k-points): 3 s on 4 vCPUs (AMD EPYC).", "Together these used 4.2 vCPU-hours."]}}